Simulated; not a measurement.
{"material": "amorphous SiO₂/largely crystalline HfO₂ with an oxide layer of 75% Sr and 25% Ca", "family": "dipole layers between amorphous silica and largely crystalline hafnia", "design": {"dopant": "Sr", "codopant": "Ca", "share": 25}, "added_cations_1e14_per_cm2": {"Ca": 1.81, "Sr": 5.44}, "method": "Learned potentials made this structure. NEP89 quenched the two films, and PET-MAD relaxed them, and then, with every mass set to 25 u, melted the middle of the stack at 5000 K, held it at 3200 K for 4.5 ps, cooled it to 1400 K in 9 ps and then to 100 K, and relaxed it. r²SCAN at 500 eV (PAW, Γ point, dipole correction) then relaxed it for up to 12 steps, towards 0.12 eV/Å. Atoms tagged 0 stayed where the potentials put them, and those tagged 2 moved as one body. The undoped stacks' and crystalline oxides' values were calculated beforehand in the DFT code, with the same PAW files. A threshold shift is the vacuum step of a blank, which is the same stack with a layer of HfO₂, less this stack's.", "check_against_measurements": "This method missed its check: for six elements, differences between mean shifts were 0.32 V off, where 0.25 was allowed and predicting no change gives 0.44. That supports a large change's direction, and not its size. The other quantities are unchecked. No measured shift was compared for Ca. Measured with Sr alone, in other stacks: the most negative of five caps of unknown dose (Kirsch et al., Applied Physics Letters, 2008), whose shifts were 0.25 to 0.6 V in size (Sivasubramani et al., VLSI Symposium 2007).", "limits": "There is no silicon channel, gate metal or fixed charge, and the layer was put at the interface by hand. The potentials have no explicit long-range electrostatics. PET-MAD's energies favour large dipoles more than r²SCAN's do, so it probably exaggerates differences between layers. The slab's free faces can set its gap. The melt's height is fixed by an assumed volume for each oxide, which the added thickness mostly repeats.", "note": "This is one small glass. Its step scatters from glass to glass by 0.6 to 1.2 V, depending on the layer, so only the mean of many is a prediction. A state's shares are as the DFT code divides it among the atoms, and another division would give other shares.", "zero_of_the_shifts": "The blank only adds HfO₂ to HfO₂, which should shift nothing, yet its vacuum step lies 0.26 ± 0.05 V from that of the stack with no layer, for an unknown cause. So the zero of these shifts is unsure by about that much, and those from the blank were mostly more negative than the measured ones.", "threshold_shift_of_all_cells_V": {"mean": -1.085, "standard_error": 0.088, "cells": 127, "mean_from_the_stack_with_no_layer": -0.816}, "r2SCAN": {"vacuum_step_hafnia_less_silica_eV": 0.258, "slab_gap_eV": 3.452, "highest_filled_state_shares": {"Si": 0.0, "O": 0.95, "Hf": 0.04, "Sr": 0.01, "Ca": 0.0}, "lowest_empty_state_shares": {"Si": 0.06, "O": 0.54, "Hf": 0.02, "Sr": 0.16, "Ca": 0.22}, "threshold_shift_V": -1.654, "largest_force_left_eV_per_angstrom": 0.383, "dopants": {"Ca": {"effective_coordination_number": 4.93, "oxygen_bond_angstrom": 2.332, "share_of_its_oxygens_on_Si": 0.9, "share_of_its_oxygens_on_Hf": 0.1}, "Sr": {"effective_coordination_number": 5.5, "oxygen_bond_angstrom": 2.51, "share_of_its_oxygens_on_Si": 0.31, "share_of_its_oxygens_on_Hf": 0.73}}, "Si_O_Si_bridges": 44, "oxygens_on_one_Si": 8, "O_O_bonds": 0}, "structure_from_the_learned_potentials": {"cell_angstrom": [10.5, 10.5, 29.0], "elements": "Si O O Si O O O O O O O O O O Si O O O O Si O Si O Si O O O Si O O Si O Si Si O O O O O Si O O Si Si Si Si Si O O O O O O Si Si O O O Si Si Si Si O O O O O O Si Si O O O O Hf O O Hf Hf O O Hf O O O O O Hf Hf O O Hf Hf O O Hf O O O O O Hf O O O Hf Hf Hf O O Hf O O O Hf O O O O O O O O Hf O Hf Hf Hf Hf O O O O O O O O Hf Hf Hf Hf O O O O O Sr Ca Sr O O O O Sr O Sr Ca O Sr Sr", "tags": "1001111100110100100000001010110110011001000101000001100100111100111110012212212222211111122211212111212122211212122211221122112121112212122211111111111111111111", "positions_angstrom": [[6.023, 5.712, 9.836], [6.033, 1.217, 6.364], [3.886, 8.082, 8.68], [2.188, 1.891, 11.586], [0.762, 2.617, 11.118], [0.448, 6.595, 12.041], [9.893, 0.681, 9.885], [7.287, 4.973, 10.587], [4.447, 2.524, 8.091], [1.002, 2.716, 5.327], [2.968, 1.81, 10.168], [8.98, 4.537, 12.675], [8.086, 0.843, 8.05], [1.38, 7.78, 9.766], [3.244, 1.565, 8.62], [6.092, 9.52, 7.896], [2.357, 5.566, 10.788], [9.304, 9.105, 8.099], [6.905, 5.936, 6.092], [1.547, 9.244, 5.931], [5.449, 5.414, 8.343], [9.769, 4.477, 8.56], [0.288, 3.91, 7.46], [2.596, 6.413, 6.054], [1.812, 8.794, 13.843], [10.462, 9.365, 5.652], [8.077, 9.386, 10.327], [6.982, 0.121, 7.066], [3.947, 7.607, 11.698], [3.466, 5.503, 13.197], [2.14, 1.703, 5.942], [8.282, 7.036, 11.824], [3.65, 5.995, 11.681], [4.805, 9.402, 8.867], [7.857, 9.764, 5.998], [9.251, 3.21, 9.434], [4.85, 5.296, 10.866], [8.753, 5.523, 7.87], [1.642, 5.239, 5.456], [2.598, 10.154, 13.577], [5.622, 3.816, 6.191], [9.032, 7.354, 6.035], [8.516, 5.862, 6.306], [9.04, 2.951, 13.271], [4.952, 2.414, 6.54], [9.801, 2.164, 10.547], [9.152, 8.893, 6.463], [4.192, 6.049, 6.034], [2.104, 0.169, 5.39], [2.278, 7.878, 5.349], [9.487, 4.816, 5.444], [1.928, 0.439, 12.263], [2.892, 2.878, 12.611], [5.515, 5.344, 6.707], [2.284, 7.912, 8.431], [4.172, 9.792, 13.035], [2.138, 6.531, 7.609], [2.01, 1.713, 7.578], [8.816, 10.258, 9.115], [7.34, 8.114, 11.027], [0.956, 6.408, 10.547], [7.738, 5.459, 12.124], [3.814, 0.082, 8.458], [1.738, 9.137, 7.534], [0.032, 5.437, 9.649], [8.871, 2.081, 11.873], [6.446, 7.307, 9.913], [5.052, 9.719, 10.43], [4.821, 8.968, 11.826], [0.465, 4.179, 5.869], [3.65, 2.209, 5.592], [6.352, 8.597, 12.25], [7.283, 10.23, 23.606], [2.035, 3.219, 23.624], [7.304, 8.68, 19.558], [2.036, 10.224, 23.612], [4.479, 6.716, 23.673], [10.103, 10.143, 18.246], [5.908, 3.22, 22.132], [9.723, 3.223, 23.67], [7.283, 3.227, 23.6], [0.663, 10.225, 22.14], [9.725, 6.727, 23.664], [8.567, 3.038, 19.723], [8.834, 2.822, 16.824], [8.743, 8.323, 18.131], [6.04, 3.221, 19.905], [4.826, 3.248, 17.964], [7.395, 4.847, 19.52], [2.035, 6.727, 23.622], [4.479, 3.214, 23.668], [0.665, 3.226, 22.149], [2.337, 5.002, 19.382], [8.603, 10.435, 19.559], [10.048, 4.974, 21.854], [2.212, 8.527, 19.539], [2.072, 8.472, 21.66], [0.819, 10.216, 20.047], [3.266, 10.233, 19.233], [5.724, 3.014, 15.934], [7.32, 8.474, 21.655], [7.61, 8.62, 16.335], [10.046, 8.476, 21.848], [1.026, 6.685, 19.92], [2.075, 4.977, 21.667], [8.578, 8.475, 23.237], [3.327, 1.467, 23.245], [7.261, 1.447, 19.612], [3.751, 4.974, 17.756], [7.321, 4.982, 21.651], [2.275, 1.522, 19.4], [4.478, 10.217, 23.67], [6.109, 8.621, 17.984], [9.724, 10.225, 23.663], [8.574, 1.474, 23.234], [7.318, 1.475, 21.648], [0.588, 1.487, 18.046], [6.518, 6.739, 19.905], [10.047, 1.478, 21.85], [4.792, 1.468, 21.849], [1.065, 8.819, 17.881], [3.769, 7.768, 16.688], [4.797, 4.971, 21.858], [3.327, 8.466, 23.246], [6.237, 4.928, 17.905], [4.951, 6.768, 17.842], [8.575, 4.974, 23.237], [7.394, 1.544, 16.07], [5.909, 10.22, 22.138], [0.882, 3.272, 20.011], [6.315, 1.485, 17.849], [6.568, 10.201, 15.553], [2.071, 1.479, 21.66], [4.795, 8.468, 21.855], [8.947, 5.201, 18.331], [7.285, 6.726, 23.616], [6.122, 10.262, 20.094], [0.666, 6.725, 22.146], [5.914, 6.721, 22.143], [3.33, 4.968, 23.25], [10.03, 3.411, 18.388], [3.556, 6.95, 19.388], [1.087, 4.581, 17.77], [6.334, 7.016, 16.027], [9.075, 7.615, 15.362], [10.48, 2.95, 13.979], [1.47, 2.18, 15.845], [1.228, 4.475, 12.754], [5.126, 3.392, 13.544], [2.837, 0.555, 14.872], [6.599, 5.363, 13.239], [8.88, 0.052, 16.637], [7.775, 2.558, 14.2], [7.552, 4.95, 15.799], [3.42, 3.24, 19.655], [4.348, 10.253, 16.949], [10.246, 8.092, 13.492], [3.31, 1.919, 17.547], [4.43, 7.4, 14.502], [0.02, 6.77, 17.368]]}, "structure_after_r2SCAN": {"cell_angstrom": [10.5, 10.5, 29.0], "elements": "Si O O Si O O O O O O O O O O Si O O O O Si O Si O Si O O O Si O O Si O Si Si O O O O O Si O O Si Si Si Si Si O O O O O O Si Si O O O Si Si Si Si O O O O O O Si Si O O O O Hf O O Hf Hf O O Hf O O O O O Hf Hf O O Hf Hf O O Hf O O O O O Hf O O O Hf Hf Hf O O Hf O O O Hf O O O O O O O O Hf O Hf Hf Hf Hf O O O O O O O O Hf Hf Hf Hf O O O O O Sr Ca Sr O O O O Sr O Sr Ca O Sr Sr", "tags": "1001111100110100100000001010110110011001000101000001100100111100111110012212212222211111122211212111212122211212122211221122112121112212122211111111111111111111", "positions_angstrom": [[5.995, 5.792, 9.81], [6.033, 1.217, 6.364], [3.886, 8.082, 8.68], [2.157, 1.916, 11.555], [0.773, 2.648, 10.991], [0.47, 6.689, 12.002], [9.983, 0.664, 9.794], [7.318, 5.06, 10.404], [4.447, 2.524, 8.091], [1.002, 2.716, 5.327], [2.997, 1.817, 10.172], [9.103, 4.613, 12.299], [8.086, 0.843, 8.05], [1.33, 7.825, 9.725], [3.244, 1.565, 8.62], [6.092, 9.52, 7.896], [2.366, 5.639, 10.705], [9.304, 9.105, 8.099], [6.905, 5.936, 6.092], [1.547, 9.244, 5.931], [5.449, 5.414, 8.343], [9.769, 4.477, 8.56], [0.288, 3.91, 7.46], [2.596, 6.413, 6.054], [1.757, 8.817, 13.805], [10.462, 9.365, 5.652], [8.027, 9.509, 10.287], [6.982, 0.121, 7.066], [3.902, 7.69, 11.607], [3.375, 5.604, 13.146], [2.14, 1.703, 5.942], [8.383, 7.161, 11.571], [3.624, 6.099, 11.646], [4.805, 9.402, 8.867], [7.857, 9.764, 5.998], [9.226, 3.188, 9.358], [4.859, 5.364, 10.885], [8.753, 5.523, 7.87], [1.642, 5.239, 5.456], [2.545, 10.188, 13.513], [5.622, 3.816, 6.191], [9.032, 7.354, 6.035], [8.516, 5.862, 6.306], [8.996, 3.086, 13.006], [4.952, 2.414, 6.54], [9.828, 2.148, 10.443], [9.152, 8.893, 6.463], [4.192, 6.049, 6.034], [2.104, 0.169, 5.39], [2.278, 7.878, 5.349], [9.487, 4.816, 5.444], [1.843, 0.454, 12.201], [2.8, 2.912, 12.612], [5.515, 5.344, 6.707], [2.284, 7.912, 8.431], [4.108, 9.835, 12.999], [2.138, 6.531, 7.609], [2.01, 1.713, 7.578], [8.835, 10.284, 9.087], [7.303, 8.216, 10.949], [0.945, 6.452, 10.507], [7.864, 5.587, 11.882], [3.814, 0.082, 8.458], [1.738, 9.137, 7.534], [0.026, 5.43, 9.656], [8.864, 2.048, 11.727], [6.386, 7.396, 9.856], [5.053, 9.745, 10.426], [4.821, 8.999, 11.846], [0.465, 4.179, 5.869], [3.65, 2.209, 5.592], [6.367, 8.639, 12.216], [7.266, 11.011, 23.151], [2.018, 4.0, 23.169], [7.332, 9.486, 19.143], [2.018, 11.004, 23.156], [4.462, 7.497, 23.218], [10.091, 10.907, 17.822], [5.891, 4.0, 21.677], [9.706, 4.004, 23.215], [7.266, 4.007, 23.145], [0.646, 11.005, 21.685], [9.707, 7.507, 23.208], [8.579, 3.774, 19.228], [8.753, 3.629, 16.363], [8.666, 9.104, 17.644], [6.036, 3.964, 19.48], [4.788, 4.012, 17.52], [7.428, 5.552, 19.125], [2.018, 7.507, 23.167], [4.462, 3.995, 23.212], [0.648, 4.006, 21.694], [2.284, 5.757, 18.967], [8.585, 11.202, 19.133], [10.031, 5.754, 21.399], [2.303, 9.2, 18.934], [2.054, 9.252, 21.205], [0.812, 11.005, 19.56], [3.256, 11.024, 18.899], [5.615, 3.806, 15.564], [7.303, 9.254, 21.2], [7.363, 9.204, 15.914], [10.029, 9.256, 21.393], [1.008, 7.474, 19.377], [2.057, 5.757, 21.212], [8.561, 9.255, 22.782], [3.31, 2.247, 22.79], [7.246, 2.22, 19.186], [3.719, 5.821, 17.196], [7.304, 5.762, 21.196], [2.233, 2.257, 18.988], [4.461, 10.997, 23.215], [6.079, 9.308, 17.616], [9.707, 11.005, 23.208], [8.557, 2.255, 22.779], [7.301, 2.255, 21.193], [0.559, 2.26, 17.593], [6.503, 7.505, 19.479], [10.03, 2.258, 21.395], [4.774, 2.248, 21.394], [0.986, 9.589, 17.391], [3.444, 8.675, 17.133], [4.78, 5.751, 21.402], [3.31, 9.247, 22.791], [6.181, 5.693, 17.589], [4.966, 7.471, 17.824], [8.558, 5.754, 22.782], [7.443, 2.172, 15.746], [5.892, 11.001, 21.682], [0.851, 4.082, 19.539], [6.27, 2.249, 17.435], [6.509, 10.865, 15.216], [2.054, 2.26, 21.205], [4.778, 9.248, 21.4], [8.918, 5.962, 17.908], [7.268, 7.506, 23.161], [6.109, 11.031, 19.625], [0.648, 7.505, 21.69], [5.897, 7.501, 21.688], [3.313, 5.748, 22.795], [10.039, 4.178, 17.874], [3.611, 7.424, 19.33], [1.057, 5.377, 17.259], [5.916, 7.737, 15.691], [8.783, 8.093, 14.956], [10.402, 3.03, 13.75], [1.575, 2.513, 15.401], [1.164, 4.546, 12.611], [5.164, 3.678, 13.255], [2.744, 0.618, 14.777], [6.758, 5.57, 13.004], [8.908, 0.843, 16.186], [7.626, 2.889, 13.811], [7.38, 5.707, 15.439], [3.398, 4.028, 19.17], [4.397, 10.947, 16.704], [10.128, 8.368, 13.192], [3.3, 2.629, 17.119], [3.587, 7.404, 14.962], [-0.096, 7.542, 16.985]]}, "run_times": ["melt and quench of 2 cells with the learned potential PET-MAD, 64 runs (160 atoms): 2,532 to 5,174 s each on 4 vCPUs (AMD EPYC, Intel Xeon).", "r²SCAN relaxation, 127 runs (160 atoms): 103 to 1,049 s each on 16 vCPUs (AMD EPYC, Intel Xeon).", "HSE06 single point, 4 runs (160 atoms): 415 to 643 s each on 16 vCPUs (AMD EPYC)."]}